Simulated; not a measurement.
{"material": "amorphous SiO₂/largely crystalline HfO₂ with an oxide layer of 50% Ga and 50% Po", "family": "dipole layers between amorphous silica and largely crystalline hafnia", "design": {"dopant": "Ga", "codopant": "Po", "share": 50}, "added_cations_1e14_per_cm2": {"Ga": 3.63, "Po": 3.63}, "method": "Learned potentials made this structure. NEP89 quenched the two films, and PET-MAD relaxed them, and then, with every mass set to 25 u, melted the middle of the stack at 5000 K, held it at 3200 K for 4.5 ps, cooled it to 1400 K in 9 ps and then to 100 K, and relaxed it. r²SCAN at 500 eV (PAW, Γ point, dipole correction) then relaxed it for up to 12 steps, towards 0.12 eV/Å. Atoms tagged 0 stayed where the potentials put them, and those tagged 2 moved as one body. The undoped stacks' and crystalline oxides' values were calculated beforehand in the DFT code, with the same PAW files. A threshold shift is the vacuum step of a blank, which is the same stack with a layer of HfO₂, less this stack's.", "check_against_measurements": "This method missed its check: for six elements, differences between mean shifts were 0.32 V off, where 0.25 was allowed and predicting no change gives 0.44. That supports a large change's direction, and not its size. The other quantities are unchecked. No measured shift was compared for Ga. No measured shift was compared for Po.", "limits": "There is no silicon channel, gate metal or fixed charge, and the layer was put at the interface by hand. The potentials have no explicit long-range electrostatics. PET-MAD's energies favour large dipoles more than r²SCAN's do, so it probably exaggerates differences between layers. The slab's free faces can set its gap. The melt's height is fixed by an assumed volume for each oxide, which the added thickness mostly repeats.", "note": "This is one small glass. Its step scatters from glass to glass by 0.6 to 1.2 V, depending on the layer, so only the mean of many is a prediction. A state's shares are as the DFT code divides it among the atoms, and another division would give other shares.", "zero_of_the_shifts": "The blank only adds HfO₂ to HfO₂, which should shift nothing, yet its vacuum step lies 0.26 ± 0.05 V from that of the stack with no layer, for an unknown cause. So the zero of these shifts is unsure by about that much, and those from the blank were mostly more negative than the measured ones.", "threshold_shift_of_all_cells_V": {"mean": -0.516, "standard_error": 0.066, "cells": 127, "mean_from_the_stack_with_no_layer": -0.252}, "r2SCAN": {"vacuum_step_hafnia_less_silica_eV": -1.019, "slab_gap_eV": 2.7, "highest_filled_state_shares": {"Si": 0.0, "O": 0.94, "Hf": 0.05, "Ga": 0.0, "Po": 0.01}, "lowest_empty_state_shares": {"Si": 0.01, "O": 0.45, "Hf": 0.02, "Ga": 0.01, "Po": 0.51}, "threshold_shift_V": -0.776, "largest_force_left_eV_per_angstrom": 0.1, "dopants": {"Ga": {"effective_coordination_number": 4.27, "oxygen_bond_angstrom": 1.886, "share_of_its_oxygens_on_Si": 0.19, "share_of_its_oxygens_on_Hf": 0.62}, "Po": {"effective_coordination_number": 4.01, "oxygen_bond_angstrom": 2.115, "share_of_its_oxygens_on_Si": 0.07, "share_of_its_oxygens_on_Hf": 0.8}}, "Si_O_Si_bridges": 44, "oxygens_on_one_Si": 8, "O_O_bonds": 0}, "structure_from_the_learned_potentials": {"cell_angstrom": [10.5, 10.5, 29.0], "elements": "Si O O Si O O Si O O O O O O O O O O O Si Si O Si O O O O Si Si O O Si O O Si Si O Si O Si Si O O O O Si Si O O O O O O O Si Si O O O Si Si Si O O Si O O O Si O O O Si O O O O Hf O O O O Hf O O O O Hf O O O O O O Hf O Hf O O Hf O O O O Hf Hf Hf Hf Hf O Hf Hf Hf Hf O Hf Hf Hf O Hf O O O O Hf O Hf O O O O O O O O O O Hf O O Hf O Hf O O Ga O Po O O O O O Ga O Ga O O O Ga O O O Po Po Po O", "tags": "0010011010001101100100001001101110110010011110000110110111001001011101011112112111121122221212222122122211212111212211221112211122121222112221121111111111111111111111", "positions_angstrom": [[9.808, 4.388, 5.972], [6.827, 3.411, 7.766], [8.86, 6.825, 12.074], [0.954, 9.727, 6.419], [6.502, 7.398, 5.423], [5.142, 5.91, 9.288], [2.954, 4.482, 9.151], [2.878, 5.903, 8.328], [8.657, 7.6, 9.726], [0.759, 0.532, 5.434], [5.803, 4.938, 5.975], [9.678, 7.114, 7.427], [4.183, 5.301, 14.572], [1.947, 4.802, 13.286], [9.866, 4.404, 7.587], [3.374, 8.378, 9.372], [8.645, 1.59, 11.79], [4.779, 7.23, 7.26], [6.358, 0.833, 6.407], [8.672, 0.188, 11.008], [8.28, 4.0, 5.578], [10.03, 7.358, 5.864], [0.396, 3.266, 5.479], [7.738, 0.859, 7.306], [6.477, 3.903, 10.297], [0.888, 8.255, 5.738], [6.811, 3.658, 6.169], [9.719, 6.851, 10.722], [2.047, 9.754, 11.273], [4.859, 0.7, 7.124], [10.454, 4.197, 9.047], [0.744, 8.848, 13.542], [3.204, 2.452, 13.107], [3.263, 0.778, 7.558], [5.747, 4.321, 8.917], [3.019, 4.534, 10.767], [3.914, 7.117, 8.604], [10.159, 9.804, 7.441], [6.065, 9.614, 12.004], [6.037, 6.415, 6.619], [4.265, 3.652, 8.585], [8.916, 10.056, 14.74], [4.666, 9.629, 11.161], [1.51, 3.77, 8.876], [10.33, 9.278, 14.898], [0.844, 1.93, 6.284], [7.196, 6.24, 7.777], [6.655, 10.052, 5.426], [10.175, 5.834, 5.297], [9.616, 3.075, 9.845], [10.257, 5.526, 9.988], [2.39, 1.992, 6.847], [0.591, 7.646, 11.119], [3.341, 9.769, 10.257], [7.415, 8.677, 5.821], [9.831, 9.832, 11.709], [8.466, 4.085, 12.044], [3.268, 0.538, 9.219], [9.21, 0.554, 7.953], [8.287, 7.394, 8.196], [9.46, 2.951, 11.45], [6.299, 2.237, 5.563], [8.869, 8.301, 5.176], [0.71, 9.067, 11.905], [10.222, 1.77, 7.484], [6.081, 3.16, 12.816], [5.962, 0.194, 13.15], [6.83, 4.18, 11.859], [7.6, 8.695, 7.463], [9.129, 0.4, 9.509], [2.43, 9.941, 7.087], [7.434, 6.869, 12.867], [9.856, 8.178, 19.816], [3.602, 7.772, 15.186], [7.901, 8.366, 17.817], [6.267, 9.159, 23.812], [6.681, 4.4, 18.357], [2.942, 0.214, 20.187], [2.768, 9.162, 23.814], [8.294, 5.916, 18.338], [3.667, 7.077, 17.58], [4.998, 6.289, 16.247], [10.025, 7.946, 15.807], [4.513, 6.756, 21.81], [9.676, 4.873, 16.437], [6.292, 0.141, 20.174], [4.511, 2.758, 23.386], [9.765, 6.72, 23.771], [1.015, 9.481, 22.001], [2.765, 3.907, 23.824], [4.67, 2.651, 15.508], [6.262, 1.466, 23.757], [6.225, 5.36, 20.082], [2.765, 0.096, 22.281], [1.007, 1.51, 21.801], [6.267, 0.097, 22.284], [4.511, 1.506, 21.801], [7.72, 2.342, 15.157], [9.766, 0.1, 22.287], [9.767, 9.164, 23.819], [10.021, 5.576, 20.177], [4.516, 9.479, 21.995], [8.015, 1.51, 21.805], [4.517, 8.012, 23.391], [10.049, 4.514, 18.502], [7.747, 1.36, 19.463], [1.012, 2.758, 23.391], [4.736, 1.44, 17.17], [6.26, 3.907, 23.814], [1.07, 7.134, 19.868], [8.021, 7.435, 19.645], [6.076, 1.8, 14.242], [8.018, 8.013, 23.392], [7.871, 0.483, 17.663], [6.263, 5.347, 22.29], [2.764, 5.348, 22.297], [4.335, 6.366, 19.546], [4.789, 5.062, 17.964], [1.016, 8.014, 23.396], [9.763, 1.468, 23.762], [6.776, 5.269, 16.466], [0.775, 10.282, 15.776], [6.482, 8.169, 12.617], [9.765, 5.35, 22.298], [8.018, 6.758, 21.809], [8.928, 1.116, 16.006], [8.412, 3.288, 18.925], [1.84, 3.518, 15.675], [8.016, 4.232, 22.004], [8.019, 9.481, 21.999], [2.65, 5.571, 20.212], [2.765, 6.719, 23.767], [0.912, 3.323, 19.342], [2.761, 1.465, 23.752], [1.014, 4.234, 22.009], [6.268, 6.717, 23.762], [8.197, 6.848, 16.347], [5.836, 7.91, 19.635], [4.51, 4.23, 21.999], [8.013, 2.761, 23.391], [9.762, 3.909, 23.823], [4.478, 9.517, 19.773], [5.979, 2.447, 18.42], [1.011, 6.761, 21.813], [2.214, 3.446, 11.967], [0.419, 3.03, 12.115], [2.896, 6.628, 13.588], [10.399, 2.153, 14.903], [2.954, 8.085, 19.744], [10.397, 1.79, 17.428], [7.24, 9.99, 10.958], [6.473, 5.692, 12.304], [1.317, 1.623, 16.144], [0.919, 6.308, 18.004], [6.543, 9.49, 17.031], [1.516, 6.302, 15.141], [9.597, 0.663, 20.061], [7.908, 6.67, 14.381], [3.361, 3.553, 14.536], [4.919, 10.01, 17.911], [2.747, 1.368, 17.268], [5.926, 0.408, 15.873], [0.97, 1.328, 19.34], [1.871, 7.691, 16.659], [0.111, 4.23, 14.684], [6.262, 7.824, 16.124]]}, "structure_after_r2SCAN": {"cell_angstrom": [10.5, 10.5, 29.0], "elements": "Si O O Si O O Si O O O O O O O O O O O Si Si O Si O O O O Si Si O O Si O O Si Si O Si O Si Si O O O O Si Si O O O O O O O Si Si O O O Si Si Si O O Si O O O Si O O O Si O O O O Hf O O O O Hf O O O O Hf O O O O O O Hf O Hf O O Hf O O O O Hf Hf Hf Hf Hf O Hf Hf Hf Hf O Hf Hf Hf O Hf O O O O Hf O Hf O O O O O O O O O O Hf O O Hf O Hf O O Ga O Po O O O O O Ga O Ga O O O Ga O O O Po Po Po O", "tags": "0010011010001101100100001001101110110010011110000110110111001001011101011112112111121122221212222122122211212111212211221112211122121222112221121111111111111111111111", "positions_angstrom": [[9.808, 4.388, 5.972], [6.827, 3.411, 7.766], [8.875, 6.857, 12.089], [0.954, 9.727, 6.419], [6.502, 7.398, 5.423], [5.144, 5.912, 9.278], [2.958, 4.49, 9.162], [2.878, 5.903, 8.328], [8.631, 7.596, 9.731], [0.759, 0.532, 5.434], [5.803, 4.938, 5.975], [9.678, 7.114, 7.427], [4.249, 5.368, 14.668], [1.9, 4.949, 13.324], [9.866, 4.404, 7.587], [3.438, 8.381, 9.412], [8.675, 1.62, 11.815], [4.779, 7.23, 7.26], [6.358, 0.833, 6.407], [8.676, 0.226, 11.015], [8.28, 4.0, 5.578], [10.03, 7.358, 5.864], [0.396, 3.266, 5.479], [7.738, 0.859, 7.306], [6.494, 3.952, 10.297], [0.888, 8.255, 5.738], [6.811, 3.658, 6.169], [9.707, 6.858, 10.717], [2.033, 9.768, 11.24], [4.859, 0.7, 7.124], [10.463, 4.202, 9.046], [0.761, 8.801, 13.486], [3.228, 2.58, 13.131], [3.263, 0.778, 7.558], [5.746, 4.326, 8.915], [3.012, 4.587, 10.774], [3.914, 7.117, 8.604], [10.159, 9.804, 7.441], [6.064, 9.686, 12.044], [6.037, 6.415, 6.619], [4.265, 3.652, 8.585], [9.186, 10.218, 14.918], [4.646, 9.716, 11.233], [1.518, 3.779, 8.875], [10.537, 9.322, 14.915], [0.844, 1.93, 6.284], [7.196, 6.24, 7.777], [6.655, 10.052, 5.426], [10.175, 5.834, 5.297], [9.67, 3.066, 9.869], [10.241, 5.528, 9.986], [2.39, 1.992, 6.847], [0.578, 7.669, 11.058], [3.356, 9.791, 10.27], [7.415, 8.677, 5.821], [9.82, 9.849, 11.717], [8.493, 4.132, 12.016], [3.276, 0.543, 9.216], [9.21, 0.554, 7.953], [8.287, 7.394, 8.196], [9.493, 2.982, 11.473], [6.299, 2.237, 5.563], [8.869, 8.301, 5.176], [0.7, 9.07, 11.867], [10.222, 1.77, 7.484], [6.126, 3.196, 12.803], [6.024, 0.231, 13.237], [6.863, 4.237, 11.851], [7.6, 8.695, 7.463], [9.129, 0.41, 9.51], [2.43, 9.941, 7.087], [7.451, 6.942, 12.887], [10.024, 8.497, 19.887], [3.732, 7.881, 15.245], [8.105, 8.551, 17.884], [6.388, 9.503, 23.925], [6.821, 4.647, 18.442], [3.083, 0.512, 20.271], [2.89, 9.506, 23.927], [8.432, 6.135, 18.344], [3.812, 7.296, 17.667], [5.101, 6.462, 16.315], [10.156, 8.028, 15.842], [4.635, 7.1, 21.923], [9.88, 4.891, 16.534], [6.383, 0.467, 20.296], [4.633, 3.102, 23.499], [9.886, 7.064, 23.884], [1.137, 9.825, 22.114], [2.887, 4.251, 23.936], [4.877, 2.687, 15.471], [6.384, 1.81, 23.87], [6.392, 5.642, 20.17], [2.887, 0.44, 22.393], [1.129, 1.855, 21.914], [6.389, 0.441, 22.397], [4.633, 1.85, 21.913], [7.974, 2.559, 15.074], [9.888, 0.444, 22.4], [9.888, 9.508, 23.932], [10.036, 5.944, 20.282], [4.638, 9.823, 22.108], [8.137, 1.854, 21.918], [4.638, 8.356, 23.503], [10.193, 4.852, 18.592], [7.889, 1.669, 19.638], [1.134, 3.102, 23.504], [4.961, 1.617, 17.213], [6.382, 4.251, 23.926], [1.245, 7.448, 19.979], [8.266, 7.613, 19.75], [6.315, 1.888, 14.245], [8.14, 8.357, 23.504], [8.021, 0.691, 17.932], [6.385, 5.691, 22.403], [2.885, 5.692, 22.409], [4.493, 6.643, 19.631], [4.93, 5.296, 18.065], [1.137, 8.359, 23.509], [9.885, 1.812, 23.874], [6.888, 5.437, 16.519], [1.284, 10.122, 15.617], [6.474, 8.217, 12.598], [9.887, 5.694, 22.41], [8.14, 7.103, 21.922], [8.918, 1.24, 16.165], [8.566, 3.538, 18.989], [1.992, 3.524, 15.713], [8.137, 4.577, 22.117], [8.141, 9.825, 22.111], [2.779, 5.894, 20.309], [2.887, 7.064, 23.88], [0.972, 3.485, 19.179], [2.883, 1.809, 23.865], [1.136, 4.578, 22.122], [6.39, 7.061, 23.874], [8.284, 7.048, 16.377], [5.979, 8.186, 19.716], [4.632, 4.574, 22.112], [8.135, 3.105, 23.504], [9.884, 4.254, 23.936], [4.642, 9.809, 19.891], [6.112, 2.7, 18.465], [1.133, 7.105, 21.926], [2.203, 3.576, 12.032], [0.43, 3.069, 12.184], [2.946, 6.686, 13.715], [10.55, 2.103, 15.083], [3.09, 8.386, 19.8], [10.615, 1.398, 17.483], [7.222, 10.075, 10.984], [6.506, 5.732, 12.352], [1.499, 1.466, 16.183], [1.037, 6.557, 18.132], [6.727, 9.64, 17.225], [1.661, 6.424, 15.29], [9.744, 0.966, 20.208], [7.912, 6.844, 14.415], [3.506, 3.591, 14.587], [5.095, 10.224, 17.981], [2.989, 1.462, 17.253], [6.397, 0.608, 16.002], [1.095, 1.505, 19.431], [2.036, 7.875, 16.733], [0.236, 4.143, 14.817], [6.374, 8.002, 16.268]]}, "run_times": ["melt and quench of 2 cells with the learned potential PET-MAD, 64 runs (166 atoms): 2,006 to 6,921 s each on 4 vCPUs (AMD EPYC, Intel Xeon).", "r²SCAN relaxation, 128 runs (166 atoms): 451 to 1,874 s each on 16 vCPUs (AMD EPYC, Intel Xeon).", "HSE06 single point, 4 runs (166 atoms): 658 to 1,834 s each on 16 vCPUs (AMD EPYC, Intel Xeon)."]}